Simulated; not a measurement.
{"formula": "Ra2Cu2CmNbO8", "space_group": "P4/mmm", "property": "electric field gradients and quadrupole couplings", "method": {"name": "r²SCAN+U (U = 3 eV on Cu)", "program": "dft", "known_error": "In our tests on 74 crystals, none a known magnet or with a U, 83 quadrupole couplings lay typically 10% from the measured ones, but small ones can be far off, and in four salts with nearly degenerate d orbitals Fe's Mössbauer splittings were mostly 1.6 to 3 times too large."}, "notes": ["The gradients are for atoms at rest. Vzz is the tensor's principal value of largest size. A coupling is the size of eQVzz/h, for the isotope's tabulated quadrupole moment Q (Stone, IAEA, INDC(NDS)-0833, 2021). A site's number counts its element's sites in the structure's order.", "Spin–orbit coupling is left out, which can move the gradients at and beside Cm. In our tests it moved some heavy elements' by next to nothing, and Bi's in Bi₂Se₃ by over half.", "We haven't compared a gradient at Ra with measurement, so the known error doesn't cover it.", "The gradients are those of the magnetic state, whose order, uneven filling of the orbitals or slight distortion can give a site a gradient or an asymmetry that the structure's symmetry forbids. Where it makes a site's atoms differ, the largest is given. An NQR line leaves out the hyperfine field of that order, which would split it.", "The remaining notes are on the crystal's structure and ground state.", "Nearly all the compounds of Cm and Ra from which the hull is built are copies of like elements' compounds, so a missing competing phase is likelier than usual.", "The ground state's band edges weren't searched for again with spin–orbit coupling, so its gap with that may be too wide. The ground state's two gaps alone don't show whether spin–orbit coupling has inverted the bands.", "In our tests on ten oxides and oxychlorides of divalent Cu, the gap in r²SCAN with a U missed measured ones by 0.4 eV on average, and was from 1.0 too narrow to 0.4 too wide.", "With spin–orbit coupling a gap in r²SCAN+U is usually too narrow, unless the bands are inverted, so it needn't be nearer the real one than the gap without.", "r²SCAN+U can choose the wrong magnetic order, or give one to a crystal that really has none."], "caution": "The crystal's structure or ground state is in some doubt; see the notes after the results.", "values": {"sites": {"Ra": {"Vzz_1e21_V_per_m2": 6.91, "asymmetry": 0.0}, "Cu": {"Vzz_1e21_V_per_m2": -10.9, "asymmetry": 0.01, "Vzz_axis": "along c", "isotope": "63Cu", "quadrupole_coupling_size_MHz": 57.8, "highest_NQR_line_MHz": 28.9}, "Cm": {"Vzz_1e21_V_per_m2": null}, "Nb": {"Vzz_1e21_V_per_m2": -8.04, "asymmetry": 0.0, "isotope": "93Nb", "quadrupole_coupling_size_MHz": 62.2, "highest_NQR_line_MHz": 10.4}, "O1": {"Vzz_1e21_V_per_m2": -1.41, "asymmetry": 0.56, "isotope": "17O", "quadrupole_coupling_size_MHz": 0.876, "highest_NQR_line_MHz": 0.249}, "O2": {"Vzz_1e21_V_per_m2": 0.3, "asymmetry": 0.0, "isotope": "17O", "quadrupole_coupling_size_MHz": 0.188, "highest_NQR_line_MHz": 0.056}, "O3": {"Vzz_1e21_V_per_m2": 10.7, "asymmetry": 0.18, "isotope": "17O", "quadrupole_coupling_size_MHz": 6.65, "highest_NQR_line_MHz": 1.98}}}, "structure": {"cell": {"a": 3.985, "c": 12.255}, "sites": [["Ra", "2g", 0, 0, 0.3048], ["Cu", "2h", 0.5, 0.5, 0.136], ["Cm", "1a", 0, 0, 0], ["Nb", "1d", 0.5, 0.5, 0.5], ["O", "2e", 0, 0.5, 0.5], ["O", "2h", 0.5, 0.5, 0.3397], ["O", "4i", 0, 0.5, 0.1214]], "relaxed_in": "r²SCAN+U (U = 3 eV on Cu)", "starting_structure": "a guess, made by putting other elements into another crystal's structure, with its cell estimated from like compounds, by learned potentials and a fit to DFT's volumes"}, "ground_state": {"method": "r²SCAN+U", "program": "dft", "energy_above_hull_meV_per_atom": 18, "magnetic_order": "antiferromagnetic"}, "notes_on_the_results": {"notes": ["In 10²¹ V/m², Vzz comes out as −9.35 (asymmetry 0.00) at Cm. That isn't given as a value, since the f shell may be partly filled, and this calculation can't be relied on for which of its orbitals are filled.", "By Löwdin's projections, Cu's d orbitals hold 9.34 electrons, and dxy + dx²−y² − (dxz + dyz)/2 − dz² is −0.55, with z along the axis of Vzz. These counts move charge from anions to cations, so they compare only between sites with like neighbours, and to about 0.03 electron. A positive imbalance makes Vzz more positive, but uneven p orbitals, which aren't counted, often outweigh it.", "The remaining notes are on the crystal's structure and ground state.", "The electrons with a U may settle in several states, and this is the lowest that a search found in this cell."]}, "run_times": {"this_property": ["r²SCAN+U single point with electric field gradients (28 atoms, 100 k-points, spin-polarised): 2.4 min on 16 vCPUs (Intel Xeon).", "r²SCAN+U single point (28 atoms, 100 k-points, spin-polarised): 95 s on 16 vCPUs (Intel Xeon).", "Together these used 63 vCPU-minutes."]}}